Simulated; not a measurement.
{"formula": "K3Zr(SO4)F5·H2O", "space_group": "P2_1/c", "property": "band gap", "method": {"name": "HSE06, without phonons or spin–orbit coupling, but for the values that name the coupling", "program": "dft"}, "values": {"band_gap_eV": 7.3, "gap_type": "direct", "valence_top_at": "Γ", "conduction_bottom_at": "Γ", "least_direct_gap_eV": 7.3, "band_gap_with_spin_orbit_eV": 7.29}, "structure": {"cell": {"a": 6.693, "b": 16.688, "c": 10.967, "beta": 127.46}, "sites": [["K", "4e", 0.065, 0.1182, 0.4693], ["K", "4e", 0.2932, 0.1626, 0.1848], ["K", "4e", 0.4158, 0.6167, 0.5451], ["Zr", "4e", 0.2249, 0.6938, 0.8011], ["H", "4e", 0.4035, 0.5515, 0.065], ["H", "4e", 0.5187, 0.0091, 0.6965], ["S", "4e", 0.0254, 0.039, 0.8291], ["O", "4e", 0.0398, 0.0923, 0.7237], ["O", "4e", 0.0453, 0.0428, 0.2285], ["O", "4e", 0.1842, 0.5793, 0.677], ["O", "4e", 0.2599, 0.0421, 0.9853], ["O", "4e", 0.366, 0.5212, 0.1245], ["F", "4e", 0.0993, 0.2221, 0.9034], ["F", "4e", 0.1145, 0.7398, 0.9227], ["F", "4e", 0.302, 0.6884, 0.3028], ["F", "4e", 0.4868, 0.6379, 0.0038], ["F", "4e", 0.4888, 0.192, 0.7172]], "relaxed_in": "r²SCAN", "starting_structure": "a measured one from the Crystallography Open Database"}, "ground_state": {"method": "r²SCAN", "program": "dft", "energy_above_hull_meV_per_atom": 2, "band_gap_eV": 5.99, "magnetic_order": "none"}, "notes_on_the_results": {"notes": ["The gap with spin–orbit coupling is HSE06's, less the 0.01 eV that the coupling takes from the gap in r²SCAN on this structure."], "on_the_method": {"known_error": "In our tests on 19 crystals other than halides to which it gave over 6 eV, HSE06 missed the measured gap, mostly an edge of absorption, by 0.65 eV on average, and was usually too narrow."}}, "run_times": {"this_property": ["HSE06 single point with band energies (68 atoms, 6 k-points, bands at 7 k-points): 48 s on 32 vCPUs (AMD EPYC).", "r²SCAN+SOC single point with band energies (68 atoms, 12 k-points, with a search for the band edges over many further k-points): 74 s on 16 vCPUs (AMD EPYC).", "Together these used 45 vCPU-minutes.", "Of these, the runs added for a study of the band edges with spin–orbit coupling (methods run: r²SCAN+SOC) used 20 vCPU-minutes.", "A calculation may also rest on runs that weren't added for it."]}}